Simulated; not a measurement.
{"formula": "BiGa2OF7", "space_group": "Imm2", "property": "band gap", "method": {"name": "HSE06, without phonons or spin–orbit coupling, but for the values that name the coupling", "program": "dft", "known_error": "In our tests on 56 compounds of Tl, Pb or Bi, HSE06 without spin–orbit coupling missed the measured gap by 0.5 eV on average, and was usually too wide."}, "notes": ["HSE06's band edges were sought on its k-mesh, at points where the ground state's bands lie at or near their edges, and where its own levels pointed to a narrower gap. So a place that symmetry doesn't fix is usually taken from those bands, and is only rough.", "The change that spin–orbit coupling makes to the gap is from HSE06 made self-consistent with it.", "In our tests on 16 gaps under 4 eV, HSE06 with the coupling was 0.2 eV narrower than measured on average, and it can be 1 eV narrower in an ionic crystal.", "Coordinates of k are in the reciprocal axes of the conventional cell."], "structure": {"cell": {"a": 5.9, "b": 7.218, "c": 7.317}, "sites": [["Bi", "2a", 0, 0, 0], ["Ga", "4c", 0.2466, 0, 0.4572], ["O", "2a", 0, 0, 0.2912], ["F", "2a", 0, 0, 0.6398], ["F", "2b", 0, 0.5, 0.1263], ["F", "2b", 0, 0.5, 0.7893], ["F", "8e", 0.2498, 0.2396, 0.9799]], "relaxed_in": "r²SCAN", "starting_structure": "a calculated one, made by putting other elements into a structure from the Materials Project or the Crystallography Open Database and relaxing it with the learned potential PET-OMat"}, "values": {"band_gap_eV": 6.0, "gap_type": "indirect, but nearly direct", "valence_top_at": "near k = (0.32, 0, 0.62)", "conduction_bottom_at": "zone-boundary point k = (0, 0.5, 0.5)", "least_direct_gap_eV": 6.02, "least_direct_gap_at": "zone-boundary point k = (0.5, 0, 0.5)", "band_gap_with_spin_orbit_eV": 5.26, "gap_type_with_spin_orbit": "indirect", "least_direct_gap_with_spin_orbit_eV": 5.38}, "ground_state": {"method": "r²SCAN", "program": "dft", "energy_above_hull_meV_per_atom": 66, "band_gap_eV": 5.09, "band_gap_with_spin_orbit_eV": 4.38, "magnetic_order": "none"}, "run_times": {"this_property": ["HSE06 single point with band energies, 2 runs (11 atoms): 16 s (3×3×3 k-mesh, bands at 5 k-points) and 26 s (45 k-points, bands at 10 k-points) on 16 vCPUs (AMD EPYC).", "HSE06+SOC single point with band energies (11 atoms, 3×3×3 k-mesh, bands at 5 k-points): 2.1 min on 16 vCPUs (AMD EPYC).", "Together these used 45 vCPU-minutes."]}}